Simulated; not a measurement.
{"formula": "KGaSe3", "space_group": "P1", "property": "relaxed structure and formation energy", "method": {"name": "r²SCAN+rVV10", "program": "dft"}, "notes": ["A learned potential took the relaxation's first steps, and DFT finished it. No distortion of lower symmetry was looked for, except any that an order of spins or orbitals brings, so the crystal may be unstable against one.", "The hull is built from a list of measured and predicted phases of these elements, in the same method. Most of those were relaxed by a learned potential and then loosely by DFT, which in a few left the potential's cell as it was.", "A label such as K1 counts that element's sites, in the structure's order.", "The formation energy is relative to bcc K, α-Ga and trigonal Se.", "The gap in r²SCAN+rVV10 is typically 20 to 30% too narrow, by our tests."], "caution": "Some of these results are doubtful; see the notes after them.", "values": {"formation_energy_eV_per_atom": -0.87, "energy_above_hull_meV_per_atom": 34, "cohesive_energy_eV_per_atom": 3.28, "band_gap_eV": 2.04, "gap_is_direct": false, "least_direct_gap_eV": 2.14, "density_g_per_cm3": 3.96, "volume_Å3_per_atom": 28.99, "magnetic_order": "none", "dimensions_of_bonding": 3, "is_polar": true, "nearest_neighbours_Å": {"Se–Se": 2.38, "Ga–Se": 2.39, "K–Se": 3.3}, "neighbours": {"K1": "8 Se (7 at 3.30 to 3.57 and 1 at 4.00 Å) [2 more Se at 4.49 to 4.53 Å]", "K2": "7 Se at 3.32 to 3.68 Å [1 more Se at 4.04 Å]", "Ga1 and Ga2": "4 Se at 2.39 to 2.43 Å [GaSe₄ tetrahedron, angles 101 to 116°]", "Se1, Se2 and Se4": "1 Se at 2.38 Å, 1 Ga at 2.41 to 2.43 Å (Se–Se–Ga 91 to 97°) and 2 K at 3.33 to 3.62 Å", "Se3": "2 Ga at 2.39 and 2.40 Å (97° apart) and 3 K (1 at 3.30, 1 at 3.46 and 1 at 3.68 Å)", "Se5": "1 Se at 2.38 Å, 1 Ga at 2.43 Å (Se–Se–Ga 97°) and 3 K (1 at 3.32, 1 at 3.56 and 1 at 3.57 Å)", "Se6": "2 Ga at 2.40 Å (93° apart) and 3 K (1 at 3.35, 1 at 3.44 and 1 at 4.00 Å)"}, "shortest_distances_of_other_pairs_Å": {"Ga–Ga": 3.48, "K–Ga": 3.93}, "lowest_mixture_of_other_formulas": [{"formula": "KGaSe2", "space_group": "C2/c", "share_of_atoms": 0.8, "formation_energy_eV_per_atom": -1.13, "structure_is_from": "Alexandria"}, {"formula": "Se", "share_of_atoms": 0.2}], "energy_above_that_mixture_meV_per_atom": 34}, "structure": {"cell": {"a": 6.899, "b": 7.124, "c": 7.405, "alpha": 112.32, "beta": 107.38, "gamma": 105.49}, "sites": [["K", "1a", 0, 0, 0], ["K", "1a", 0.4832, 0.7426, 0.3916], ["Ga", "1a", 0.3926, 0.2942, 0.6684], ["Ga", "1a", 0.902, 0.365, 0.6146], ["Se", "1a", 0.1759, 0.6972, 0.661], ["Se", "1a", 0.4733, 0.6782, 0.9076], ["Se", "1a", 0.5194, 0.269, 0.3945], ["Se", "1a", 0.6236, 0.207, 0.9113], ["Se", "1a", 0.9645, 0.4875, 0.9902], ["Se", "1a", 0.9961, 0.0556, 0.4812]], "relaxed_in": "r²SCAN+rVV10", "before_relaxation": {"source": "a calculated one from the Alexandria database", "space_group": "P1", "cell": {"a": 6.986, "b": 7.264, "c": 7.749, "alpha": 111.21, "beta": 107.26, "gamma": 105.3}, "sites": [["K", "1a", 0, 0, 0], ["K", "1a", 0.4733, 0.7596, 0.3792], ["Ga", "1a", 0.3916, 0.3078, 0.6549], ["Ga", "1a", 0.9032, 0.3779, 0.6058], ["Se", "1a", 0.1783, 0.7144, 0.6639], ["Se", "1a", 0.463, 0.677, 0.8951], ["Se", "1a", 0.5268, 0.2992, 0.3972], ["Se", "1a", 0.6099, 0.2002, 0.8783], ["Se", "1a", 0.957, 0.4697, 0.9611], ["Se", "1a", 0.9985, 0.0758, 0.4665]]}}, "notes_on_the_results": {"notes": ["Through its 4 Se, each Ga shares corners with 2 Ga (Ga–Se–Ga 93 to 97°). That count leaves out K.", "Learned potentials relaxed some other structures of this formula and put them higher, and DFT didn't calculate them, so one may still be lower.", "No moments survive from a start with parallel spins.", "The band gap is indirect, from a point near k = (0.04, 0.03, −0.1) to a point near k = (0.03, 0.3, −0.33). At their nearest, the two edges' k-points lie 0.27 Å⁻¹ apart. The least direct gap lies at a point near k = (0.03, 0.25, −0.27). Here k is in the reciprocal axes of the conventional cell."], "on_the_method": {"known_error": "On compounds with a large volume per atom in our tests, it missed measured formation enthalpies by 0.06 eV per atom and volumes by 1.7% on average. Its competing phases and elements may have used any of our builds. Put on one zero, their energies agreed within 0.13 meV per atom in nine of ten, but about one magnetic run in fifty ended in another state."}}, "run_times": {"relaxation_and_ground_state": ["The learned potential PET-MAD, first guess at the structure, which DFT may not use (10 atoms): 10 s on 4 vCPUs (AMD EPYC).", "r²SCAN+rVV10 single point, 2 runs (10 atoms): 7 s (36 k-points, spin-polarised) and 12 s (150 k-points) on 16 vCPUs (AMD EPYC).", "r²SCAN+rVV10 relaxation (10 atoms, 36 k-points, 7 steps): 10 s on 16 vCPUs (AMD EPYC).", "r²SCAN+rVV10 single point with band energies, 2 runs (10 atoms, 36 k-points): 7 s (bands at 30 k-points) and 13 s (bands at 125 k-points) on 16 vCPUs (AMD EPYC).", "r²SCAN+rVV10 single point with band energies (10 atoms, 36 k-points, bands at 24 k-points): 29 s on 4 vCPUs (Intel Xeon).", "Together these used 16 vCPU-minutes."]}}